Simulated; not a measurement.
{"material": "amorphous SiO₂/largely crystalline HfO₂ with an oxide layer of 50% Ho and 50% Lu", "family": "dipole layers between amorphous silica and largely crystalline hafnia", "design": {"dopant": "Lu", "codopant": "Ho", "share": 50}, "added_cations_1e14_per_cm2": {"Ho": 3.63, "Lu": 3.63}, "method": "Learned potentials made this structure. NEP89 quenched the two films, and PET-MAD relaxed them, and then, with every mass set to 25 u, melted the middle of the stack at 5000 K, held it at 3200 K for 4.5 ps, cooled it to 1400 K in 9 ps and then to 100 K, and relaxed it. r²SCAN in our DFT code at 500 eV (PAW, Γ point, dipole correction) then relaxed it for up to 12 steps, towards 0.12 eV/Å. Atoms tagged 0 stayed where the potentials put them, and those tagged 2 moved as one body. The undoped stacks' and crystalline oxides' values were calculated beforehand in our DFT code, with the same PAW files. A threshold shift is the vacuum step of a blank, which is the same stack with a layer of HfO₂, less this stack's. The learned potential is poor for open 4f shells, so it melted Y in place of Ho, and only the DFT relaxation tells the two apart. There Ho is trivalent, with its 4f electrons held in the core, so their levels are left out of the gap.", "check_against_measurements": "This method missed its check: for six elements, differences between mean shifts were 0.32 V off, where 0.25 was allowed and predicting no change gives 0.44. That supports a large change's direction, and not its size. The other quantities are unchecked. No measured shift was compared for Ho. No measured shift was compared for Lu.", "limits": "There is no silicon channel, gate metal or fixed charge, and the layer was put at the interface by hand. The potentials have no explicit long-range electrostatics. PET-MAD's energies favour large dipoles more than r²SCAN's do, so it probably exaggerates differences between layers. The slab's free faces can set its gap. The melt's height is fixed by an assumed volume for each oxide, which the added thickness mostly repeats.", "note": "This is one small glass. Its step scatters from glass to glass by 0.6 to 1.2 V, depending on the layer, so only the mean of many is a prediction. A state's shares are as our DFT code divides it among the atoms, and another division would give other shares.", "caution": "Some of these results are doubtful; see the notes after them.", "zero_of_the_shifts": "The blank only adds HfO₂ to HfO₂, which should shift nothing, yet its vacuum step lies 0.26 ± 0.05 V from that of the stack with no layer, for an unknown cause. So the zero of these shifts is unsure by about that much, and those from the blank were mostly more negative than the measured ones. This layer's mean shift is negative from the blank and positive from the stack with no layer, so the calculation doesn't show which way it moves a threshold.", "threshold_shift_of_all_cells_V": {"mean": -0.219, "standard_error": 0.072, "cells": 128, "mean_from_the_stack_with_no_layer": 0.046}, "r2SCAN": {"vacuum_step_hafnia_less_silica_eV": -1.208, "slab_gap_eV": 4.588, "highest_filled_state_shares": {"O": 0.95, "Si": 0.0, "Hf": 0.04, "Ho": 0.0, "Lu": 0.0}, "lowest_empty_state_shares": {"O": 0.41, "Si": 0.0, "Hf": 0.58, "Ho": 0.01, "Lu": 0.01}, "threshold_shift_V": 0.24, "largest_force_left_eV_per_angstrom": 0.205, "dopants": {"Ho": {"effective_coordination_number": 4.98, "oxygen_bond_angstrom": 2.238, "share_of_its_oxygens_on_Si": 0.32, "share_of_its_oxygens_on_Hf": 0.68}, "Lu": {"effective_coordination_number": 5.26, "oxygen_bond_angstrom": 2.193, "share_of_its_oxygens_on_Si": 0.4, "share_of_its_oxygens_on_Hf": 0.55}}, "Si_O_Si_bridges": 42, "oxygens_on_one_Si": 12, "O_O_bonds": 0}, "structure_from_the_learned_potentials": {"cell_angstrom": [10.5, 10.5, 29.0], "elements": "O O O Si O O Si O O Si Si Si O O Si Si O Si O Si O Si Si Si O O Si O Si O O O Si Si O O Si O O Si O O Si O O O O O O O O O O Si O Si Si O O Si O O O O O O O O Si O O O O Hf Hf O O O O O O O O Hf Hf O O Hf O O O Hf O O O O Hf Hf O O O O Hf O Hf O O O Hf O Hf Hf O O O O O Hf Hf Hf O O O Hf Hf O O Hf O Hf O O O Hf O Hf O O O O Hf O Hf O Ho O O O O O Lu O O O Ho Lu Lu Lu Ho O O O O Ho", "tags": "01101111001111000100001000001101110101111011110100001100111001111000101021211221222121121211111111222211122221221211122112212211122222112112221111111111111111111111", "positions_angstrom": [[9.99, 1.163, 5.467], [7.218, 2.938, 12.896], [10.424, 0.455, 17.902], [6.334, 0.602, 7.257], [9.478, 8.849, 9.391], [5.642, 4.42, 11.565], [8.435, 6.183, 11.785], [0.717, 9.375, 11.709], [8.33, 4.993, 7.959], [7.31, 4.896, 9.223], [0.067, 1.677, 9.367], [4.39, 8.398, 10.034], [9.532, 9.564, 13.774], [0.125, 2.895, 10.418], [10.016, 8.405, 7.847], [2.273, 7.023, 7.077], [2.165, 5.665, 6.179], [6.225, 0.054, 11.501], [5.89, 4.426, 8.543], [10.462, 2.546, 6.256], [2.137, 4.033, 8.248], [7.879, 7.685, 6.033], [4.408, 5.466, 11.377], [8.198, 4.75, 6.342], [9.816, 9.944, 7.346], [5.176, 10.099, 6.705], [4.969, 8.501, 6.927], [7.59, 0.715, 6.238], [6.612, 3.113, 11.385], [7.632, 6.096, 10.319], [8.616, 7.689, 7.471], [5.992, 1.628, 11.041], [0.312, 4.148, 11.409], [10.194, 8.557, 12.709], [2.608, 6.528, 8.602], [7.6, 3.56, 10.172], [9.007, 10.452, 6.021], [1.172, 3.563, 12.676], [3.547, 4.682, 10.267], [8.346, 10.102, 9.56], [2.756, 0.274, 11.97], [3.49, 7.952, 6.482], [0.792, 7.403, 15.324], [7.655, 9.919, 11.016], [9.165, 0.97, 9.656], [2.641, 3.398, 14.961], [8.546, 9.016, 5.27], [9.452, 4.894, 11.917], [6.987, 0.029, 8.622], [0.841, 7.789, 7.126], [8.214, 6.169, 5.5], [1.482, 3.083, 5.895], [4.668, 6.976, 10.789], [1.242, 2.949, 14.205], [6.249, 7.796, 6.189], [5.566, 3.624, 7.144], [2.292, 5.141, 9.409], [6.239, 0.068, 13.132], [1.272, 0.601, 9.677], [2.477, 4.132, 6.663], [10.492, 2.224, 7.839], [7.51, 6.372, 13.119], [5.128, 9.568, 10.863], [2.817, 8.925, 10.022], [3.45, 9.968, 15.095], [5.664, 2.043, 7.457], [4.088, 3.887, 6.516], [4.992, 8.235, 8.515], [1.935, 10.09, 10.778], [6.736, 4.058, 6.096], [1.062, 5.265, 10.461], [9.41, 3.754, 5.912], [3.562, 0.408, 21.716], [8.994, 0.445, 19.617], [2.15, 5.664, 22.201], [2.468, 3.763, 18.07], [5.236, 7.459, 17.82], [8.771, 2.166, 23.681], [8.773, 9.162, 23.682], [4.896, 2.104, 19.52], [1.035, 0.415, 21.916], [6.286, 3.916, 21.916], [0.713, 9.165, 23.728], [6.967, 7.164, 14.91], [10.066, 0.414, 23.308], [10.165, 5.579, 19.834], [0.745, 8.889, 16.086], [2.151, 9.164, 22.202], [2.488, 0.654, 17.863], [8.772, 5.666, 23.683], [10.176, 9.245, 19.85], [9.013, 3.878, 19.622], [7.68, 2.131, 19.982], [7.794, 0.206, 17.965], [7.64, 5.554, 20.035], [7.147, 5.663, 16.123], [3.881, 7.422, 19.624], [6.69, 1.632, 14.261], [8.814, 7.409, 21.724], [3.521, 9.162, 23.674], [8.814, 0.41, 21.725], [0.712, 2.165, 23.729], [1.073, 9.187, 18.365], [5.0, 9.143, 19.816], [3.895, 3.925, 19.506], [6.287, 0.417, 21.916], [3.561, 3.912, 21.718], [1.033, 3.914, 21.913], [4.814, 7.414, 23.303], [2.494, 5.708, 20.007], [7.402, 9.165, 22.209], [2.149, 2.165, 22.201], [7.655, 9.221, 20.077], [5.96, 2.165, 23.73], [5.0, 5.726, 19.745], [7.809, 3.953, 17.958], [10.209, 2.158, 19.891], [4.814, 0.413, 23.302], [10.066, 3.914, 23.307], [1.136, 2.204, 18.498], [2.388, 9.294, 19.995], [1.036, 7.414, 21.915], [6.287, 7.416, 21.918], [6.487, 5.646, 18.27], [4.814, 3.914, 23.302], [5.961, 5.664, 23.73], [5.181, 4.095, 17.857], [6.52, 9.101, 18.341], [2.634, 7.72, 18.031], [7.401, 2.166, 22.208], [3.519, 2.162, 23.672], [3.521, 5.666, 23.673], [0.714, 5.663, 23.728], [10.066, 7.414, 23.307], [5.064, 0.045, 17.713], [9.141, 7.376, 19.663], [3.563, 7.41, 21.717], [2.404, 2.098, 20.071], [0.06, 7.472, 18.198], [8.811, 3.913, 21.725], [7.402, 5.665, 22.21], [5.961, 9.167, 23.729], [3.844, 0.379, 19.514], [7.741, 7.393, 18.251], [6.38, 2.118, 17.858], [1.451, 1.33, 14.493], [7.363, 8.832, 15.934], [8.115, 1.58, 15.558], [10.141, 6.351, 15.689], [10.41, 3.379, 14.936], [3.357, 1.388, 15.924], [10.4, 3.836, 17.901], [9.371, 7.513, 11.835], [0.847, 7.806, 13.698], [3.726, 5.27, 14.763], [3.843, 8.276, 16.299], [1.192, 5.655, 18.34], [1.908, 10.007, 13.679], [9.114, 10.183, 15.957], [5.02, 7.096, 14.973], [5.31, 2.14, 15.58], [3.658, 5.592, 12.776], [2.299, 6.753, 15.582], [9.11, 4.444, 16.119]]}, "structure_after_r2SCAN": {"cell_angstrom": [10.5, 10.5, 29.0], "elements": "O O O Si O O Si O O Si Si Si O O Si Si O Si O Si O Si Si Si O O Si O Si O O O Si Si O O Si O O Si O O Si O O O O O O O O O O Si O Si Si O O Si O O O O O O O O Si O O O O Hf Hf O O O O O O O O Hf Hf O O Hf O O O Hf O O O O Hf Hf O O O O Hf O Hf O O O Hf O Hf Hf O O O O O Hf Hf Hf O O O Hf Hf O O Hf O Hf O O O Hf O Hf O O O O Hf O Hf O Ho O O O O O Lu O O O Ho Lu Lu Lu Ho O O O O Ho", "tags": "01101111001111000100001000001101110101111011110100001100111001111000101021211221222121121211111111222211122221221211122112212211122222112112221111111111111111111111", "positions_angstrom": [[9.99, 1.163, 5.467], [7.242, 3.012, 12.684], [10.431, 0.97, 17.377], [6.334, 0.602, 7.257], [9.498, 8.843, 9.375], [5.674, 4.384, 11.186], [8.483, 6.275, 11.65], [0.702, 9.589, 11.545], [8.33, 4.993, 7.959], [7.31, 4.896, 9.223], [0.066, 1.689, 9.351], [4.362, 8.354, 10.018], [9.553, 9.42, 13.626], [0.123, 2.865, 10.447], [10.016, 8.405, 7.847], [2.273, 7.023, 7.077], [2.165, 5.665, 6.179], [6.238, 0.012, 11.408], [5.89, 4.426, 8.543], [10.462, 2.546, 6.256], [2.137, 4.033, 8.248], [7.879, 7.685, 6.033], [4.428, 5.413, 11.417], [8.198, 4.75, 6.342], [9.816, 9.944, 7.346], [5.176, 10.099, 6.705], [4.969, 8.501, 6.927], [7.59, 0.715, 6.238], [6.639, 3.083, 11.182], [7.638, 6.134, 10.24], [8.616, 7.689, 7.471], [6.029, 1.579, 10.916], [0.247, 4.215, 11.318], [10.317, 8.576, 12.478], [2.608, 6.528, 8.602], [7.706, 3.514, 10.041], [9.007, 10.452, 6.021], [1.221, 3.804, 12.557], [3.312, 4.724, 10.47], [8.365, 10.088, 9.528], [2.821, 0.422, 11.746], [3.49, 7.952, 6.482], [1.042, 7.604, 14.958], [7.667, 9.848, 10.968], [9.186, 0.948, 9.669], [2.736, 3.588, 14.811], [8.546, 9.016, 5.27], [9.378, 4.912, 11.886], [6.987, 0.029, 8.622], [0.841, 7.789, 7.126], [8.214, 6.169, 5.5], [1.482, 3.083, 5.895], [4.577, 6.945, 10.806], [1.308, 3.216, 14.079], [6.249, 7.796, 6.189], [5.566, 3.624, 7.144], [2.219, 5.16, 9.406], [6.288, 0.03, 13.033], [1.319, 0.648, 9.497], [2.477, 4.132, 6.663], [10.492, 2.224, 7.839], [7.543, 6.665, 12.91], [5.128, 9.509, 10.843], [2.812, 8.933, 9.943], [3.671, 10.366, 14.709], [5.664, 2.043, 7.457], [4.088, 3.887, 6.516], [4.992, 8.235, 8.515], [1.984, 10.18, 10.616], [6.736, 4.058, 6.096], [0.85, 5.32, 10.263], [9.41, 3.754, 5.912], [3.586, 1.058, 21.219], [9.016, 1.062, 19.123], [2.174, 6.314, 21.704], [2.436, 4.426, 17.568], [5.207, 8.081, 17.371], [8.794, 2.816, 23.183], [8.796, 9.812, 23.184], [4.883, 2.834, 19.033], [1.059, 1.065, 21.418], [6.31, 4.566, 21.419], [0.737, 9.816, 23.23], [6.881, 7.788, 14.459], [10.09, 1.064, 22.811], [10.17, 6.272, 19.311], [1.242, 9.162, 15.534], [2.175, 9.814, 21.704], [2.468, 1.196, 17.466], [8.795, 6.316, 23.186], [10.237, 9.897, 19.444], [9.028, 4.533, 19.132], [7.694, 2.774, 19.496], [7.777, 0.87, 17.502], [7.66, 6.185, 19.543], [7.241, 6.366, 15.723], [3.93, 8.038, 19.169], [6.729, 1.724, 14.02], [8.838, 8.059, 21.226], [3.545, 9.812, 23.177], [8.838, 1.06, 21.228], [0.736, 2.816, 23.232], [1.142, 9.825, 17.974], [5.011, 9.802, 19.314], [3.837, 4.617, 19.007], [6.311, 1.067, 21.418], [3.585, 4.562, 21.22], [1.057, 4.564, 21.416], [4.838, 8.065, 22.805], [2.506, 6.325, 19.515], [7.426, 9.816, 21.711], [2.173, 2.816, 21.703], [7.68, 9.868, 19.572], [5.984, 2.815, 23.232], [5.034, 6.322, 19.268], [7.768, 4.568, 17.482], [10.225, 2.767, 19.343], [4.838, 1.064, 22.804], [10.09, 4.564, 22.81], [1.123, 2.843, 17.942], [2.437, 9.944, 19.558], [1.06, 8.064, 21.418], [6.311, 8.066, 21.42], [6.521, 6.309, 17.783], [4.838, 4.564, 22.805], [5.985, 6.314, 23.233], [5.081, 4.864, 17.185], [6.512, 9.758, 17.821], [2.604, 8.282, 17.676], [7.425, 2.816, 21.71], [3.543, 2.813, 23.174], [3.545, 6.316, 23.175], [0.738, 6.314, 23.23], [10.09, 8.064, 22.81], [5.058, 0.811, 17.285], [9.151, 8.054, 19.175], [3.587, 8.06, 21.219], [2.39, 2.765, 19.549], [-0.012, 8.226, 17.651], [8.835, 4.563, 21.228], [7.425, 6.315, 21.712], [5.984, 9.817, 23.232], [3.86, 1.047, 19.075], [7.71, 8.044, 17.81], [6.402, 2.758, 17.508], [1.39, 1.588, 14.302], [7.222, 9.447, 15.623], [8.344, 1.77, 14.997], [10.309, 6.727, 15.46], [10.542, 3.733, 14.87], [3.59, 1.688, 15.652], [10.352, 4.483, 17.469], [9.576, 7.477, 11.608], [1.095, 7.879, 13.333], [4.077, 5.284, 15.036], [3.741, 8.592, 15.832], [1.168, 6.321, 17.775], [1.924, 10.292, 13.508], [9.185, 10.479, 15.603], [5.0, 7.448, 14.615], [5.489, 2.672, 15.267], [4.12, 5.395, 12.972], [2.412, 6.815, 15.434], [9.106, 4.968, 15.666]]}, "notes_on_the_results": {"known_limit": "Where our DFT code holds a lanthanide's 4f shell in the core, it uses pslibrary's PAW files with an added f projector. That projector was set by agreement with VASP, so a repeat in VASP isn't wholly independent. "}, "run_times": ["melt and quench of 2 cells with the learned potential PET-MAD, 64 runs (164 atoms): 3,390 to 8,119 s each on 4 vCPUs (AMD EPYC).", "r²SCAN relaxation in our DFT code, 128 runs (164 atoms): 139 to 1,400 s each on 16 vCPUs (AMD EPYC, Intel Xeon).", "HSE06 single point in our DFT code, 4 runs (164 atoms): 642 to 1,086 s each on 16 vCPUs (AMD EPYC, Intel Xeon)."]}